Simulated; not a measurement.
{"formula": "Li2CaBr4", "space_group": "C2/m", "property": "effective masses", "method": {"name": "r²SCAN+rVV10 without spin–orbit coupling or phonons, as the bare bands' conductivity masses, averaged over each edge's carriers at 300 K", "program": "The DFT code and BoltzTraP2 26.3.1", "known_error": "In our tests against HSE06 with spin–orbit coupling, r²SCAN's mean masses were 8% off for the electrons of 12 semiconductors and 13% off for the holes of nine, which were mostly too light."}, "notes": ["A carrier's mass is the harmonic mean over directions.", "The distance to the next band is the least at one k-point, among the states within 0.1 eV of the edge.", "Coordinates of k are in the reciprocal axes of the conventional cell.", "The remaining notes are on the crystal's structure and ground state.", "The gap of a halide in r²SCAN+rVV10 is typically 25 to 35% too narrow, by our tests."], "caution": "Some of these results are doubtful; see the notes after them.", "values": {"electron_mass_mₑ": 0.81, "electron_masses_by_direction_mₑ": {"along b": 0.48, "at 14° from a": 0.87, "at 14° from the normal to the ab plane": 2.1}, "electron_density_of_states_mass_mₑ": 1.2, "effective_density_of_conduction_states_at_300_K_per_cm3": 3.4e+19, "conduction_bottom_at": "zone-boundary point k = (1, 0, 0)", "distance_to_the_next_conduction_band_eV": 0.32, "hole_mass_mₑ": 1.5, "hole_masses_by_direction_mₑ": {"at 3° from the normal to the bc plane": 0.74, "along b": 2.0, "at 3° from c": 6.4}, "hole_density_of_states_mass_mₑ": 1.9, "effective_density_of_valence_states_at_300_K_per_cm3": 6.7e+19, "valence_top_at": "Γ", "distance_to_the_next_valence_band_eV": 0.21}, "structure": {"cell": {"a": 13.595, "b": 4.269, "c": 6.922, "beta": 105.65}, "sites": [["Li", "4i", 0.3167, 0, 0.3928], ["Ca", "2a", 0, 0, 0], ["Br", "4i", 0.1291, 0, 0.4097], ["Br", "4i", 0.3751, 0, 0.0826]], "relaxed_in": "r²SCAN+rVV10", "starting_structure": "a calculated one from the Alexandria database"}, "ground_state": {"method": "r²SCAN+rVV10", "program": "dft", "energy_above_hull_meV_per_atom": 21, "magnetic_order": "none"}, "notes_on_the_results": {"notes": ["HSE06 puts the conduction bottom at Γ, so the electrons' masses may differ from these."]}, "run_times": {"this_property": ["r²SCAN+rVV10 single point with band energies (7 atoms, 72 k-points, bands at 80 k-points): 5 s on 4 vCPUs (AMD EPYC).", "r²SCAN+rVV10 single point with band energies, 4 runs (7 atoms, 72 k-points): from 6 s (bands at 281 k-points) to 10 s (bands at 320 k-points) on 16 vCPUs, summing to 31 s.", "BoltzTraP2, band interpolation and Boltzmann transport (7 atoms, 6 bands, 582 irreducible k-points): 7 s on 4 vCPUs (AMD EPYC).", "Together these used 9.1 vCPU-minutes."]}}